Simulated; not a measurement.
{"formula": "Pd2Pt3Cu2", "space_group": "C2/m", "property": "orbital make-up of the electronic states", "method": {"name": "r²SCAN, with Löwdin's projections of the states", "program": "our DFT code", "known_error": "In our tests on 61 crystals, our DFT code and VASP agreed within 0.05 eV on a centre and 1 point on a share nine times in ten, but another choice of orbitals often changes a share by 10 to 60% of itself, and typically moves a centre by 0.1 eV, or by 0.3 for an early metal's d and 0.7 for a metal's p."}, "notes": ["Our DFT code projects the states on free atoms' orbitals, made orthogonal by Löwdin's method, and our own script averages over energy, so counts and shares are approximate.", "A shell's centre is the mean energy of the middle 80% of its filled states, over all its element's atoms, and its marks are the means around their 10% and 90% points. Its count includes its share of the bonds, so a formally empty shell has one too.", "Energies are from the Fermi level, and states are counted down to −12 eV. A shell may have gaps between its marks, so its centre is a mean and needn't be a level. Weight in a distant band can pull a mark far out, and the centre too.", "Densities of states are of both spins, and are converged to about 5%, except beside narrow peaks and in dips. Those at the Fermi level are averaged over about 0.1 eV, so beside a steep edge they take in its tail.", "The rest of the states lies in shells that aren't named, such as most elements' outer s, or in no orbital, as between the atoms. Most metals' empty p shells aren't projected on, so their neighbours' counts and shares take in part of that weight.", "These states are calculated without spin–orbit coupling, which would split Pt 5d."], "values": {"filled_shells": {"Pd 4d": {"electrons_per_atom": 9.3, "centre_eV": -2.62, "lower_mark_eV": -4.9, "upper_mark_eV": -0.6}, "Pt 5d": {"electrons_per_atom": 9.0, "centre_eV": -3.33, "lower_mark_eV": -5.8, "upper_mark_eV": -0.6}, "Cu 3d": {"electrons_per_atom": 9.8, "centre_eV": -2.18, "lower_mark_eV": -3.9, "upper_mark_eV": -0.8}}, "states_at_the_fermi_level_per_eV_per_atom": 1.07, "mean_states_per_eV_per_atom_in_ranges_from_the_fermi_level": {"−1.5 to 0 eV": 1.64, "−0.3 to 0 eV": 1.27, "0 to 0.3 eV": 0.79, "0 to 1.5 eV": 0.4}, "shares_at_the_fermi_level_percent": {"Pt 5d": 57, "Pd 4d": 26, "Cu 3d": 10, "the rest": 7}, "states_at_the_fermi_level_per_eV_per_atom_of_its_element": {"Pd 4d": 0.97, "Pt 5d": 1.44, "Cu 3d": 0.37}}, "structure": {"cell": {"a": 11.679, "b": 2.731, "c": 6.679, "beta": 111.27}, "sites": [["Pd", "4i", 0.1339, 0, 0.4325], ["Pt", "2a", 0, 0, 0], ["Pt", "4i", 0.2843, 0, 0.8533], ["Cu", "4i", 0.4267, 0, 0.2824]], "relaxed_in": "r²SCAN", "starting_structure": "a calculated one from the Alexandria database"}, "ground_state": {"method": "r²SCAN", "program": "our DFT code", "energy_above_hull_meV_per_atom": 20, "magnetic_order": "none"}, "notes_on_the_results": {"notes": ["Within 1.5 eV of the Fermi level the density of states, per eV and atom and averaged over about 0.1 eV, is highest (1.96) at the lower end of that range. Within 1.5 eV of the Fermi level it is lowest (0.27) at the upper end of that range."]}, "run_times": {"this_property": ["Our DFT code, r²SCAN single point with density of states (7 atoms, 1,014 k-points, 6,875-point k-mesh for the density of states): 55 s on 16 vCPUs (AMD EPYC)."]}}